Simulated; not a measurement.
{"formula": "Ca3In2Ga3", "space_group": "Cmcm", "property": "orbital make-up of the electronic states", "method": {"name": "r²SCAN, with Löwdin's projections of the states", "program": "our DFT code", "known_error": "In our tests on 61 crystals, our DFT code and VASP agreed within 0.05 eV on a centre and 1 point on a share nine times in ten, but another choice of orbitals often changes a share by 10 to 60% of itself, and typically moves a centre by 0.1 eV, or by 0.3 for an early metal's d and 0.7 for a metal's p."}, "notes": ["Our DFT code projects the states on free atoms' orbitals, made orthogonal by Löwdin's method, and our own script averages over energy, so counts and shares are approximate.", "A shell's centre is the mean energy of the middle 80% of its filled states, over all its element's atoms, and its marks are the means around their 10% and 90% points. Its count includes its share of the bonds, so a formally empty shell has one too.", "Energies are from the Fermi level, and states are counted down to −17 eV. A shell may have gaps between its marks, so its centre is a mean and needn't be a level. Weight in a distant band can pull a mark far out, and the centre too.", "Densities of states are of both spins, and are converged to about 5%, except beside narrow peaks and in dips. Those at the Fermi level are averaged over about 0.1 eV, so beside a steep edge they take in its tail.", "The rest of the states lies in shells that aren't named, such as most elements' outer s, or in no orbital, as between the atoms. Most metals' empty p shells aren't projected on, so their neighbours' counts and shares take in part of that weight.", "The empty d shell of Ca is projected on for the shares, and not for the counts.", "The d shell of Ca is wide enough to take in part of the neighbours' states, so its weight at the Fermi level can be too high.", "These states are calculated without spin–orbit coupling, which would split In 5p."], "values": {"filled_shells": {"In 5s": {"electrons_per_atom": 1.1, "centre_eV": -6.04, "lower_mark_eV": -8.8, "upper_mark_eV": -2.6}, "In 5p": {"electrons_per_atom": 2.4, "centre_eV": -2.91, "lower_mark_eV": -7.2, "upper_mark_eV": -0.7}, "Ga 4s": {"electrons_per_atom": 1.3, "centre_eV": -6.31, "lower_mark_eV": -8.8, "upper_mark_eV": -2.5}, "Ga 4p": {"electrons_per_atom": 2.7, "centre_eV": -2.31, "lower_mark_eV": -6.2, "upper_mark_eV": -0.5}}, "states_at_the_fermi_level_per_eV_per_atom": 0.25, "mean_states_per_eV_per_atom_in_ranges_from_the_fermi_level": {"−1.5 to 0 eV": 0.47, "−0.3 to 0 eV": 0.29, "0 to 0.3 eV": 0.26, "0 to 1.5 eV": 0.48}, "shares_at_the_fermi_level_percent": {"Ga 4p": 42, "Ca 3d": 34, "In 5p": 14, "Ga 4s": 3, "In 5s": 2, "the rest": 5}, "states_at_the_fermi_level_per_eV_per_atom_of_its_element": {"Ca 3d": 0.22, "In 5s": 0.023, "In 5p": 0.14, "Ga 4s": 0.023, "Ga 4p": 0.28}}, "structure": {"cell": {"a": 4.581, "b": 11.25, "c": 15.256}, "sites": [["Ca", "4c", 0, 0.1352, 0.25], ["Ca", "8f", 0, 0.417, 0.1125], ["In", "8f", 0, 0.2891, 0.5967], ["Ga", "4c", 0, 0.847, 0.25], ["Ga", "8f", 0, 0.1033, 0.0352]], "relaxed_in": "r²SCAN", "starting_structure": "a calculated one from the Alexandria database"}, "ground_state": {"method": "r²SCAN", "program": "our DFT code", "energy_above_hull_meV_per_atom": 42, "magnetic_order": "none"}, "notes_on_the_results": {"notes": ["Within 1.5 eV of the Fermi level the density of states, per eV and atom and averaged over about 0.1 eV, is highest (0.67) at +1.45 eV. Within 1.5 eV of the Fermi level it is lowest (0.25) at +0.05 eV."]}, "run_times": {"this_property": ["Our DFT code, r²SCAN single point with density of states, 2 runs (16 atoms, 243 k-points, 1,280-point k-mesh for the density of states): 78 to 96 s each on 16 vCPUs (AMD EPYC).", "Of these, the runs added for the analysis of the shells (methods run: r²SCAN) used 21 vCPU-minutes.", "Of these, the runs added for the analysis of the Fermi level (methods run: r²SCAN) used 26 vCPU-minutes.", "A calculation may also rest on runs that weren't added for it."]}}